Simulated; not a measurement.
{"material": "amorphous In₀.₆Ti₀.₄O₁.₇ on GaN", "family": "amorphous insulators on GaN and silicon carbide", "design": {"channel": "GaN", "host": "In", "guest": "Ti", "share": 0.4, "nitrogen": 0}, "what": "one cell of amorphous In₀.₆Ti₀.₄O₁.₇", "formula": "In24Ti16O68", "method": "Quenched from the melt with the learned potential PET-MAD, which also gave the vibrations, and relaxed with its cell in r²SCAN (our DFT code). The gap with vibrations is from one snapshot, so its difference from the gap at rest is noisy. A gap is at Γ. It passes over one filled level for every 20 anions, and up to as many empty ones that are spread over fewer than ten atoms. The optical permittivity is from r²SCAN in VASP.", "check_against_measurements": {"summary": "Barriers for holes were compared with 18 photoemission values from three groups, mostly of simple oxides on GaN. A change of insulator within one group's values was 0.63 eV off, against 1.03 eV for predicting no change, but among the metal oxides alone it was hardly better than predicting no change. Barriers for electrons failed the same check (1.6 eV off, no better than no change), and oxynitrides, the interface's own dipole and the other properties are unchecked.", "properties": {"barrier for holes": {"bar": "missed, with an error in a change of 0.63 eV, where 0.5 was allowed and predicting no change gives 1.03", "least_change_taken_as_resolved": "0.65 eV"}}, "failed": {"barrier for electrons": "an error in a change of 1.63 eV, against a bar of 0.50 and 1.60 for predicting no change"}}, "known_limit": "Against 12 measured cases on GaN and SiC, ten of this method's conduction edges were within about 0.8 eV, as often high as low. MgO's was about 3 eV too low, and that of an oxide of Al and Ti 1.5 eV too high. So a change in the barrier for electrons between insulators was no better than predicting none.", "caveats": ["By our own rule, a cell is partly crystallised if its cations' strongest Bragg peak is over half a perfect crystal's. Glassy ones have 0.15 to 0.4 of it, and some lie between.", "The hybrid's gaps of these glasses can miss those of real films by about 2 eV either way. Silica's is 9.9 eV against a measured 8.9 (Afanas'ev and Stesmans, 2000), and MgO's barriers on GaN are 2.3 eV for holes and 0.1 for electrons, against a measured 1.2 and 2.8 (Supardan and colleagues, 2019)."], "quench_ps": 13.8, "partly_crystallised": false, "density_g_cm3": 5.137, "optical_permittivity_zz": 4.148, "gap_ev": {"r2scan": 2.768, "hse06": 3.77, "dielectric_dependent_pbe0": 4.428, "dielectric_dependent_pbe0_with_vibrations": 4.17}, "cations": {"In": {"anions_around": 5.5, "median_bond_angstrom": 2.151}, "Ti": {"anions_around": 5.375, "median_bond_angstrom": 1.926}}, "largest_force_left_ev_angstrom": 0.037, "structure_from_learned_potential": {"lattice_angstrom": [[11.427, 0.0, 0.0], [0.0, 11.427, 0.0], [0.0, 0.0, 11.427]], "sites_fractional": [["O", 0.2988, 0.0271, 0.597], ["In", 0.0369, 0.9938, 0.9785], ["O", 0.8542, 0.2952, 0.9286], ["O", 0.8338, 0.4736, 0.4703], ["In", 0.1609, 0.7023, 0.5439], ["In", 0.6212, 0.8134, 0.7514], ["O", 0.3029, 0.1005, 0.2651], ["O", 0.1929, 0.2235, 0.7807], ["In", 0.9475, 0.9287, 0.7186], ["O", 0.7622, 0.5827, 0.9661], ["O", 0.4393, 0.1927, 0.9544], ["Ti", 0.0904, 0.6596, 0.2286], ["In", 0.6733, 0.2294, 0.6336], ["O", 0.871, 0.9859, 0.5603], ["O", 0.2918, 0.7802, 0.996], ["O", 0.716, 0.123, 0.032], ["In", 0.6545, 0.476, 0.4103], ["In", 0.6673, 0.2458, 0.1745], ["O", 0.4399, 0.5035, 0.0978], ["O", 0.6883, 0.6556, 0.6847], ["O", 0.6125, 0.3335, 0.0196], ["O", 0.2867, 0.3511, 0.9319], ["O", 0.4444, 0.8918, 0.7322], ["O", 0.6256, 0.9262, 0.6052], ["O", 0.3976, 0.8718, 0.2649], ["In", 0.9014, 0.4709, 0.897], ["Ti", 0.9247, 0.42, 0.5881], ["O", 0.3076, 0.8033, 0.4862], ["O", 0.6457, 0.3314, 0.7889], ["O", 0.851, 0.274, 0.612], ["O", 0.2097, 0.5443, 0.8847], ["O", 0.6227, 0.6907, 0.152], ["O", 0.8281, 0.314, 0.1958], ["In", 0.8788, 0.7133, 0.0224], ["Ti", 0.4297, 0.4259, 0.2513], ["Ti", 0.2799, 0.8593, 0.1348], ["O", 0.1106, 0.0147, 0.3712], ["O", 0.61, 0.8147, 0.3779], ["O", 0.5183, 0.1489, 0.6531], ["O", 0.9822, 0.1316, 0.0919], ["Ti", 0.3852, 0.1333, 0.134], ["O", 0.0239, 0.39, 0.7625], ["In", 0.1355, 0.7091, 0.8968], ["Ti", 0.7187, 0.754, 0.254], ["O", 0.388, 0.306, 0.1441], ["O", 0.1416, 0.9417, 0.1199], ["O", 0.5789, 0.3715, 0.2801], ["O", 0.491, 0.4827, 0.8742], ["Ti", 0.1912, 0.3813, 0.788], ["In", 0.3758, 0.4724, 0.5219], ["O", 0.0228, 0.4119, 0.0298], ["Ti", 0.8966, 0.6305, 0.4057], ["In", 0.5784, 0.5997, 0.0038], ["In", 0.2864, 0.9764, 0.4156], ["O", 0.9478, 0.6313, 0.5777], ["O", 0.8709, 0.8981, 0.9938], ["In", 0.4372, 0.735, 0.3808], ["Ti", 0.854, 0.6544, 0.7105], ["O", 1.0, 0.0716, 0.8159], ["In", 0.4305, 0.8925, 0.9169], ["O", 0.0466, 0.7336, 0.385], ["O", 0.0841, 0.8724, 0.8459], ["Ti", 0.9626, 0.29, 0.1252], ["Ti", 0.467, 0.0123, 0.6074], ["O", 0.0828, 0.8649, 0.601], ["O", 0.3965, 0.9789, 0.0746], ["O", 0.6902, 0.9135, 0.171], ["Ti", 0.4557, 0.3597, 0.9899], ["In", 0.1398, 0.4205, 0.3645], ["O", 0.8181, 0.8103, 0.7504], ["O", 0.0546, 0.3791, 0.5189], ["In", 0.1256, 0.1087, 0.215], ["O", 0.5948, 0.3872, 0.5549], ["O", 0.0772, 0.2885, 0.2425], ["O", 0.2239, 0.1536, 0.0469], ["In", 0.9913, 0.9039, 0.4401], ["In", 0.6117, 0.4923, 0.7123], ["Ti", 0.2849, 0.165, 0.9022], ["In", 0.1999, 0.4639, 0.0497], ["In", 0.2346, 0.9086, 0.7149], ["In", 0.9329, 0.2228, 0.7676], ["O", 0.9922, 0.542, 0.3112], ["O", 0.4769, 0.5585, 0.3705], ["O", 0.9575, 0.6456, 0.8492], ["O", 0.7051, 0.0427, 0.3921], ["In", 0.3695, 0.605, 0.7874], ["O", 0.2346, 0.7199, 0.7269], ["O", 0.1968, 0.5223, 0.214], ["Ti", 0.7074, 0.2336, 0.9007], ["O", 0.4663, 0.5827, 0.6352], ["O", 0.2214, 0.7457, 0.2346], ["O", 0.0581, 0.6732, 0.0676], ["O", 0.4644, 0.0152, 0.4467], ["In", 0.5561, 0.9768, 0.2931], ["O", 0.2226, 0.5566, 0.4672], ["O", 0.8734, 0.7331, 0.2035], ["O", 0.8224, 0.4905, 0.7253], ["O", 0.8342, 0.8053, 0.418], ["Ti", 0.7331, 0.9258, 0.4855], ["O", 0.621, 0.9118, 0.9179], ["O", 0.3304, 0.3725, 0.3691], ["Ti", 0.7251, 0.9639, 0.0262], ["O", 0.2883, 0.0108, 0.8596], ["O", 0.5019, 0.7148, 0.8766], ["O", 0.7409, 0.6172, 0.3474], ["O", 0.5344, 0.1305, 0.2004], ["O", 0.2881, 0.4326, 0.6824], ["O", 0.7534, 0.133, 0.7858]]}, "structure_after_r2scan": {"lattice_angstrom": [[11.132, 0.018, -0.074], [0.018, 11.839, -0.045], [-0.074, -0.045, 11.306]], "sites_fractional": [["O", 0.2969, 0.0225, 0.5962], ["In", 0.0393, 0.9938, 0.9789], ["O", 0.8689, 0.2941, 0.9273], ["O", 0.8326, 0.487, 0.4801], ["In", 0.1616, 0.7013, 0.5452], ["In", 0.6202, 0.8089, 0.7488], ["O", 0.3029, 0.1046, 0.2659], ["O", 0.1573, 0.2327, 0.794], ["In", 0.9453, 0.9245, 0.7186], ["O", 0.7616, 0.5831, 0.9782], ["O", 0.4372, 0.1933, 0.9544], ["Ti", 0.1093, 0.6551, 0.2329], ["In", 0.6701, 0.2364, 0.6386], ["O", 0.8698, 0.9767, 0.5581], ["O", 0.2948, 0.7895, 0.9883], ["O", 0.7189, 0.1238, 0.0341], ["In", 0.6521, 0.4809, 0.4134], ["In", 0.6705, 0.246, 0.1791], ["O", 0.4262, 0.4954, 0.0944], ["O", 0.6863, 0.6556, 0.6775], ["O", 0.6171, 0.3321, 0.024], ["O", 0.2892, 0.3502, 0.9251], ["O", 0.4392, 0.8894, 0.7304], ["O", 0.6251, 0.9242, 0.607], ["O", 0.3921, 0.8843, 0.2688], ["In", 0.8985, 0.4729, 0.9022], ["Ti", 0.9262, 0.4164, 0.5941], ["O", 0.3057, 0.8006, 0.4794], ["O", 0.6453, 0.332, 0.7955], ["O", 0.8544, 0.2768, 0.6211], ["O", 0.2159, 0.5469, 0.8826], ["O", 0.5811, 0.6898, 0.1646], ["O", 0.8353, 0.316, 0.1906], ["In", 0.8795, 0.7191, 0.0202], ["Ti", 0.4254, 0.4226, 0.2528], ["Ti", 0.2836, 0.8621, 0.1326], ["O", 0.1071, 0.0128, 0.3719], ["O", 0.6037, 0.8133, 0.3769], ["O", 0.5195, 0.1456, 0.6588], ["O", 0.9829, 0.1315, 0.0903], ["Ti", 0.3851, 0.1365, 0.1338], ["O", 0.0222, 0.409, 0.7551], ["In", 0.1366, 0.7097, 0.8971], ["Ti", 0.7006, 0.7485, 0.2526], ["O", 0.39, 0.3033, 0.1428], ["O", 0.1424, 0.9396, 0.1266], ["O", 0.5808, 0.3732, 0.2816], ["O", 0.4955, 0.4876, 0.8794], ["Ti", 0.19, 0.3909, 0.7877], ["In", 0.3749, 0.471, 0.5233], ["O", 0.0325, 0.4152, 0.0285], ["Ti", 0.896, 0.6319, 0.4056], ["In", 0.5741, 0.5995, 0.0103], ["In", 0.2882, 0.973, 0.4151], ["O", 0.9578, 0.6374, 0.5801], ["O", 0.8718, 0.8994, 0.9952], ["In", 0.4211, 0.7273, 0.3568], ["Ti", 0.8551, 0.6547, 0.7087], ["O", 0.9896, 0.0643, 0.8171], ["In", 0.4328, 0.9026, 0.9157], ["O", 0.0529, 0.7358, 0.3739], ["O", 0.0859, 0.8707, 0.8483], ["Ti", 0.9683, 0.2892, 0.1139], ["Ti", 0.4699, 0.0134, 0.608], ["O", 0.0831, 0.8618, 0.5995], ["O", 0.3963, 0.9817, 0.076], ["O", 0.6748, 0.9054, 0.1592], ["Ti", 0.46, 0.3557, 0.9883], ["In", 0.1354, 0.4188, 0.3622], ["O", 0.8193, 0.8042, 0.7521], ["O", 0.0501, 0.3726, 0.514], ["In", 0.1209, 0.1104, 0.2211], ["O", 0.5919, 0.3896, 0.5572], ["O", 0.0834, 0.2886, 0.2363], ["O", 0.2206, 0.152, 0.0443], ["In", 0.9916, 0.8982, 0.4361], ["In", 0.615, 0.4921, 0.7183], ["Ti", 0.2767, 0.1689, 0.8987], ["In", 0.2147, 0.4665, 0.0491], ["In", 0.2359, 0.9047, 0.7145], ["In", 0.9595, 0.2243, 0.7708], ["O", 0.9948, 0.5474, 0.3095], ["O", 0.4712, 0.556, 0.3688], ["O", 0.9568, 0.645, 0.855], ["O", 0.7168, 0.0246, 0.3814], ["In", 0.3762, 0.6164, 0.7952], ["O", 0.2351, 0.7199, 0.7282], ["O", 0.2063, 0.5172, 0.2188], ["Ti", 0.7156, 0.2303, 0.9014], ["O", 0.4624, 0.5766, 0.6419], ["O", 0.2535, 0.7301, 0.2271], ["O", 0.064, 0.6788, 0.0762], ["O", 0.4702, 0.0225, 0.4476], ["In", 0.5559, 0.9775, 0.2894], ["O", 0.2177, 0.555, 0.4692], ["O", 0.8531, 0.7425, 0.1965], ["O", 0.8168, 0.4965, 0.7298], ["O", 0.8349, 0.7932, 0.4256], ["Ti", 0.7308, 0.9152, 0.4834], ["O", 0.624, 0.9208, 0.9073], ["O", 0.3287, 0.3698, 0.3711], ["Ti", 0.7248, 0.9678, 0.0245], ["O", 0.2856, 0.0215, 0.8532], ["O", 0.5098, 0.7196, 0.8809], ["O", 0.739, 0.6137, 0.3385], ["O", 0.5373, 0.1322, 0.2039], ["O", 0.2876, 0.4088, 0.6747], ["O", 0.7541, 0.1368, 0.7861]]}, "run_times": ["r²SCAN and HSE06 on the channel's crystal in our DFT code (4 atoms): 11 s on 16 vCPUs (Intel Xeon).", "melt, quench and vibrations of the glass with PET-MAD, 6 runs (108 atoms): 738 to 2,748 s each on 4 vCPUs (AMD EPYC, Intel Xeon).", "r²SCAN relaxation of the glass in our DFT code, 6 runs (108 atoms): 266 to 1,177 s each on 16 vCPUs (Intel Xeon).", "levels of the glass in our DFT code, once with HSE06 and twice with dielectric-dependent PBE0, 6 runs (108 atoms): 435 to 688 s each on 16 vCPUs (Intel Xeon).", "melt and quench of the insulator on the channel with PET-MAD, 10 runs (293 atoms): 1,231 to 5,311 s each on 16 vCPUs (AMD EPYC).", "r²SCAN relaxation of the stack in our DFT code, 10 runs (383 atoms): 418 to 805 s each on 16 vCPUs (Intel Xeon)."]}